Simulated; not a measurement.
{"material": "amorphous Ge₀.₉Zn₀.₁O₁.₉ on GaN", "family": "amorphous insulators on GaN and silicon carbide", "design": {"channel": "GaN", "host": "Ge", "guest": "Zn", "share": 0.1, "nitrogen": 0}, "what": "one periodic stack of amorphous Ge₀.₉Zn₀.₁O₁.₉ and GaN(0001), with two interfaces", "formula": "Ga120Zn4Ge37H18N120O87", "method": "Quenched from the melt with the learned potential PET-MAD, and partly relaxed in r²SCAN with the channel's inner planes held. The barriers use this stack's line-up, HSE06 edges for the channel, and dielectric-dependent PBE0 edges for the vibrating glass. The channel is two mirrored halves, whose backs are capped with hydrogen and face each other across a gap.", "check_against_measurements": {"summary": "Barriers for holes were compared with 18 photoemission values from three groups, mostly of simple oxides on GaN. A change of insulator within one group's values was 0.63 eV off, against 1.03 eV for predicting no change, but among the metal oxides alone it was hardly better than predicting no change. Barriers for electrons failed the same check (1.6 eV off, no better than no change), and oxynitrides, the interface's own dipole and the other properties are unchecked.", "properties": {"barrier for holes": {"bar": "missed, with an error in a change of 0.63 eV, where 0.5 was allowed and predicting no change gives 1.03", "least_change_taken_as_resolved": "0.65 eV"}}, "failed": {"barrier for electrons": "an error in a change of 1.63 eV, against a bar of 0.50 and 1.60 for predicting no change"}}, "known_limit": "Against 12 measured cases on GaN and SiC, ten of this method's conduction edges were within about 0.8 eV, as often high as low. MgO's was about 3 eV too low, and that of an oxide of Al and Ti 1.5 eV too high. So a change in the barrier for electrons between insulators was no better than predicting none.", "caveats": ["By our own rule, a cell is partly crystallised if its cations' strongest Bragg peak is over half a perfect crystal's. Glassy ones have 0.15 to 0.4 of it, and some lie between.", "The hybrid's gaps of these glasses can miss those of real films by about 2 eV either way. Silica's is 9.9 eV against a measured 8.9 (Afanas'ev and Stesmans, 2000), and MgO's barriers on GaN are 2.3 eV for holes and 0.1 for electrons, against a measured 1.2 and 2.8 (Supardan and colleagues, 2019)."], "quench_ps": 14.1, "partly_crystallised": false, "strongest_bragg_peak_of_the_cations": 0.203, "barriers_ev": {"electrons": 0.542, "holes": 2.464}, "r2scan_gap_at_one_k_point_ev": 1.894, "largest_force_left_ev_angstrom": 0.047, "structure_from_learned_potential": {"lattice_angstrom": [[9.567, 5.524, 0.0], [-9.567, 5.524, 0.0], [0.0, 0.0, 49.774]], "sites_fractional": [["Ga", 0.0029, 0.5005, 0.5623], ["Ga", 0.1699, 0.8295, 0.5633], ["Ga", 0.9995, 0.9994, 0.5645], ["Ga", 0.1664, 0.3344, 0.5653], ["Ga", 0.3366, 0.6614, 0.5626], ["Ga", 0.3404, 0.1647, 0.567], ["Ga", 0.5044, 0.5017, 0.5634], ["Ga", 0.6683, 0.8343, 0.5624], ["Ga", 0.5065, 0.002, 0.5638], ["Ga", 0.6709, 0.3357, 0.5614], ["Ga", 0.839, 0.6691, 0.5616], ["Ga", 0.8366, 0.1698, 0.5615], ["N", 0.1715, 0.6648, 0.5501], ["N", 0.3367, 0.9986, 0.5519], ["N", 0.1717, 0.167, 0.5537], ["N", 0.3352, 0.4934, 0.5502], ["N", 0.5005, 0.8339, 0.5506], ["N", 0.4997, 0.3312, 0.551], ["N", 0.6716, 0.6685, 0.5501], ["N", 0.8356, 0.0023, 0.5502], ["N", 0.6683, 0.1676, 0.5497], ["N", 0.8386, 0.5028, 0.5493], ["N", 0.005, 0.8358, 0.5508], ["N", 0.0044, 0.3353, 0.5498], ["Ga", 0.1675, 0.6665, 0.5113], ["Ga", 0.3341, 0.0005, 0.5123], ["Ga", 0.1682, 0.1673, 0.5131], ["Ga", 0.3332, 0.4984, 0.5115], ["Ga", 0.4998, 0.8337, 0.5115], ["Ga", 0.4988, 0.3325, 0.5119], ["Ga", 0.6669, 0.6666, 0.5112], ["Ga", 0.8339, 0.0002, 0.5113], ["Ga", 0.6665, 0.1664, 0.511], ["Ga", 0.8342, 0.5003, 0.5107], ["Ga", 0.0009, 0.8342, 0.5115], ["Ga", 0.0013, 0.3339, 0.5112], ["N", 0.0, 0.5, 0.4987], ["N", 0.1667, 0.8333, 0.4987], ["N", 0.0, 0.0, 0.4987], ["N", 0.1667, 0.3333, 0.4987], ["N", 0.3333, 0.6667, 0.4987], ["N", 0.3333, 0.1667, 0.4987], ["N", 0.5, 0.5, 0.4987], ["N", 0.6667, 0.8333, 0.4987], ["N", 0.5, 0.0, 0.4987], ["N", 0.6667, 0.3333, 0.4987], ["N", 0.8333, 0.6667, 0.4987], ["N", 0.8333, 0.1667, 0.4987], ["Ga", 0.0, 0.5, 0.4593], ["Ga", 0.1667, 0.8333, 0.4593], ["Ga", 0.0, 0.0, 0.4593], ["Ga", 0.1667, 0.3333, 0.4593], ["Ga", 0.3333, 0.6667, 0.4593], ["Ga", 0.3333, 0.1667, 0.4593], ["Ga", 0.5, 0.5, 0.4593], ["Ga", 0.6667, 0.8333, 0.4593], ["Ga", 0.5, 0.0, 0.4593], ["Ga", 0.6667, 0.3333, 0.4593], ["Ga", 0.8333, 0.6667, 0.4593], ["Ga", 0.8333, 0.1667, 0.4593], ["N", 0.1667, 0.6667, 0.4465], ["N", 0.3333, 1.0, 0.4465], ["N", 0.1667, 0.1667, 0.4465], ["N", 0.3333, 0.5, 0.4465], ["N", 0.5, 0.8333, 0.4465], ["N", 0.5, 0.3333, 0.4465], ["N", 0.6667, 0.6667, 0.4465], ["N", 0.8333, 1.0, 0.4465], ["N", 0.6667, 0.1667, 0.4465], ["N", 0.8333, 0.5, 0.4465], ["N", 0.0, 0.8333, 0.4465], ["N", 1.0, 0.3333, 0.4465], ["Ga", 0.1667, 0.6667, 0.4072], ["Ga", 0.3333, 1.0, 0.4072], ["Ga", 0.1667, 0.1667, 0.4072], ["Ga", 0.3333, 0.5, 0.4072], ["Ga", 0.5, 0.8333, 0.4072], ["Ga", 0.5, 0.3333, 0.4072], ["Ga", 0.6667, 0.6667, 0.4072], ["Ga", 0.8333, 1.0, 0.4072], ["Ga", 0.6667, 0.1667, 0.4072], ["Ga", 0.8333, 0.5, 0.4072], ["Ga", 0.0, 0.8333, 0.4072], ["Ga", 1.0, 0.3333, 0.4072], ["N", 0.0, 0.5, 0.3943], ["N", 0.1667, 0.8333, 0.3943], ["N", 0.0, 0.0, 0.3943], ["N", 0.1667, 0.3333, 0.3943], ["N", 0.3333, 0.6667, 0.3943], ["N", 0.3333, 0.1667, 0.3943], ["N", 0.5, 0.5, 0.3943], ["N", 0.6667, 0.8333, 0.3943], ["N", 0.5, 0.0, 0.3943], ["N", 0.6667, 0.3333, 0.3943], ["N", 0.8333, 0.6667, 0.3943], ["N", 0.8333, 0.1667, 0.3943], ["Ga", 0.0, 0.5, 0.355], ["Ga", 0.1667, 0.8333, 0.355], ["Ga", 0.0, 0.0, 0.355], ["Ga", 0.1667, 0.3333, 0.355], ["Ga", 0.3333, 0.6667, 0.355], ["Ga", 0.3333, 0.1667, 0.355], ["Ga", 0.5, 0.5, 0.355], ["Ga", 0.6667, 0.8333, 0.355], ["Ga", 0.5, 0.0, 0.355], ["Ga", 0.6667, 0.3333, 0.355], ["Ga", 0.8333, 0.6667, 0.355], ["Ga", 0.8333, 0.1667, 0.355], ["N", 0.1667, 0.6667, 0.3421], ["N", 0.3333, 1.0, 0.3421], ["N", 0.1667, 0.1667, 0.3421], ["N", 0.3333, 0.5, 0.3421], ["N", 0.5, 0.8333, 0.3421], ["N", 0.5, 0.3333, 0.3421], ["N", 0.6667, 0.6667, 0.3421], ["N", 0.8333, 1.0, 0.3421], ["N", 0.6667, 0.1667, 0.3421], ["N", 0.8333, 0.5, 0.3421], ["N", 0.0, 0.8333, 0.3421], ["N", 1.0, 0.3333, 0.3421], ["H", 0.3333, 1.0, 0.3216], ["H", 0.1667, 0.1667, 0.3216], ["H", 0.3333, 0.5, 0.3216], ["H", 0.5, 0.8333, 0.3216], ["H", 0.6667, 0.6667, 0.3216], ["H", 0.6667, 0.1667, 0.3216], ["H", 0.8333, 0.5, 0.3216], ["H", 0.0, 0.8333, 0.3216], ["H", 1.0, 0.3333, 0.3216], ["Ga", 0.0026, 0.5017, 0.999], ["Ga", 0.1665, 0.833, 0.9995], ["Ga", 0.0037, 0.0028, 0.9978], ["Ga", 0.17, 0.3316, 1.0], ["Ga", 0.3366, 0.6624, 0.9983], ["Ga", 0.3395, 0.1659, 0.998], ["Ga", 0.5025, 0.4953, 0.9984], ["Ga", 0.6695, 0.8307, 0.0012], ["Ga", 0.5087, 0.9987, 0.9982], ["Ga", 0.6704, 0.3327, 0.0003], ["Ga", 0.8356, 0.6644, 0.0065], ["Ga", 0.8412, 0.1731, 0.9995], ["N", 0.1717, 0.6686, 0.0118], ["N", 0.3392, 0.9981, 0.0114], ["N", 0.1718, 0.1653, 0.0122], ["N", 0.3376, 0.4979, 0.0123], ["N", 0.5001, 0.8288, 0.0126], ["N", 0.5031, 0.332, 0.0135], ["N", 0.6669, 0.6622, 0.0132], ["N", 0.8364, 0.0021, 0.0125], ["N", 0.6717, 0.1667, 0.0126], ["N", 0.8367, 0.4987, 0.0141], ["N", 0.9989, 0.8353, 0.0136], ["N", 0.0075, 0.3398, 0.0133], ["Ga", 0.1678, 0.6671, 0.0513], ["Ga", 0.3351, 0.0006, 0.051], ["Ga", 0.168, 0.1666, 0.0513], ["Ga", 0.334, 0.4998, 0.0515], ["Ga", 0.499, 0.8328, 0.0516], ["Ga", 0.4999, 0.333, 0.0518], ["Ga", 0.6648, 0.6655, 0.0527], ["Ga", 0.8345, 0.001, 0.0516], ["Ga", 0.6671, 0.1662, 0.0516], ["Ga", 0.8336, 0.4979, 0.053], ["Ga", 0.0014, 0.8357, 0.0527], ["Ga", 0.0012, 0.3344, 0.052], ["N", 0.0, 0.5, 0.065], ["N", 0.1667, 0.8333, 0.065], ["N", 0.0, 0.0, 0.065], ["N", 0.1667, 0.3333, 0.065], ["N", 0.3333, 0.6667, 0.065], ["N", 0.3333, 0.1667, 0.065], ["N", 0.5, 0.5, 0.065], ["N", 0.6667, 0.8333, 0.065], ["N", 0.5, 0.0, 0.065], ["N", 0.6667, 0.3333, 0.065], ["N", 0.8333, 0.6667, 0.065], ["N", 0.8333, 0.1667, 0.065], ["Ga", 0.0, 0.5, 0.1044], ["Ga", 0.1667, 0.8333, 0.1044], ["Ga", 0.0, 0.0, 0.1044], ["Ga", 0.1667, 0.3333, 0.1044], ["Ga", 0.3333, 0.6667, 0.1044], ["Ga", 0.3333, 0.1667, 0.1044], ["Ga", 0.5, 0.5, 0.1044], ["Ga", 0.6667, 0.8333, 0.1044], ["Ga", 0.5, 0.0, 0.1044], ["Ga", 0.6667, 0.3333, 0.1044], ["Ga", 0.8333, 0.6667, 0.1044], ["Ga", 0.8333, 0.1667, 0.1044], ["N", 0.1667, 0.6667, 0.1172], ["N", 0.3333, 1.0, 0.1172], ["N", 0.1667, 0.1667, 0.1172], ["N", 0.3333, 0.5, 0.1172], ["N", 0.5, 0.8333, 0.1172], ["N", 0.5, 0.3333, 0.1172], ["N", 0.6667, 0.6667, 0.1172], ["N", 0.8333, 1.0, 0.1172], ["N", 0.6667, 0.1667, 0.1172], ["N", 0.8333, 0.5, 0.1172], ["N", 0.0, 0.8333, 0.1172], ["N", 1.0, 0.3333, 0.1172], ["Ga", 0.1667, 0.6667, 0.1565], ["Ga", 0.3333, 1.0, 0.1565], ["Ga", 0.1667, 0.1667, 0.1565], ["Ga", 0.3333, 0.5, 0.1565], ["Ga", 0.5, 0.8333, 0.1565], ["Ga", 0.5, 0.3333, 0.1565], ["Ga", 0.6667, 0.6667, 0.1565], ["Ga", 0.8333, 1.0, 0.1565], ["Ga", 0.6667, 0.1667, 0.1565], ["Ga", 0.8333, 0.5, 0.1565], ["Ga", 0.0, 0.8333, 0.1565], ["Ga", 1.0, 0.3333, 0.1565], ["N", 0.0, 0.5, 0.1694], ["N", 0.1667, 0.8333, 0.1694], ["N", 0.0, 0.0, 0.1694], ["N", 0.1667, 0.3333, 0.1694], ["N", 0.3333, 0.6667, 0.1694], ["N", 0.3333, 0.1667, 0.1694], ["N", 0.5, 0.5, 0.1694], ["N", 0.6667, 0.8333, 0.1694], ["N", 0.5, 0.0, 0.1694], ["N", 0.6667, 0.3333, 0.1694], ["N", 0.8333, 0.6667, 0.1694], ["N", 0.8333, 0.1667, 0.1694], ["Ga", 0.0, 0.5, 0.2087], ["Ga", 0.1667, 0.8333, 0.2087], ["Ga", 0.0, 0.0, 0.2087], ["Ga", 0.1667, 0.3333, 0.2087], ["Ga", 0.3333, 0.6667, 0.2087], ["Ga", 0.3333, 0.1667, 0.2087], ["Ga", 0.5, 0.5, 0.2087], ["Ga", 0.6667, 0.8333, 0.2087], ["Ga", 0.5, 0.0, 0.2087], ["Ga", 0.6667, 0.3333, 0.2087], ["Ga", 0.8333, 0.6667, 0.2087], ["Ga", 0.8333, 0.1667, 0.2087], ["N", 0.1667, 0.6667, 0.2216], ["N", 0.3333, 1.0, 0.2216], ["N", 0.1667, 0.1667, 0.2216], ["N", 0.3333, 0.5, 0.2216], ["N", 0.5, 0.8333, 0.2216], ["N", 0.5, 0.3333, 0.2216], ["N", 0.6667, 0.6667, 0.2216], ["N", 0.8333, 1.0, 0.2216], ["N", 0.6667, 0.1667, 0.2216], ["N", 0.8333, 0.5, 0.2216], ["N", 0.0, 0.8333, 0.2216], ["N", 1.0, 0.3333, 0.2216], ["H", 0.3333, 1.0, 0.2421], ["H", 0.1667, 0.1667, 0.2421], ["H", 0.3333, 0.5, 0.2421], ["H", 0.5, 0.8333, 0.2421], ["H", 0.6667, 0.6667, 0.2421], ["H", 0.6667, 0.1667, 0.2421], ["H", 0.8333, 0.5, 0.2421], ["H", 0.0, 0.8333, 0.2421], ["H", 1.0, 0.3333, 0.2421], ["Ge", 0.5494, 0.4644, 0.8137], ["O", 0.4123, 0.249, 0.7437], ["O", 0.7933, 0.4037, 0.6857], ["Ge", 0.4629, 0.9904, 0.8541], ["O", 0.3678, 0.9808, 0.6504], ["O", 0.7001, 0.0038, 0.7397], ["O", 0.4805, 0.3532, 0.6919], ["O", 0.0092, 0.5176, 0.5998], ["O", 0.3859, 0.8936, 0.824], ["Ge", 0.4303, 0.0342, 0.802], ["O", 0.5276, 0.0483, 0.7739], ["O", 0.2711, 0.801, 0.6928], ["Ge", 0.3286, 0.201, 0.7742], ["Ge", 0.4167, 0.4654, 0.6824], ["Ge", 0.6313, 0.97, 0.7714], ["Ge", 0.2081, 0.3108, 0.8942], ["O", 0.0947, 0.7256, 0.9189], ["O", 0.7211, 0.0244, 0.6405], ["O", 0.7102, 0.1739, 0.905], ["Ge", 0.0827, 0.863, 0.9341], ["Ge", 0.35, 0.5318, 0.8499], ["O", 0.862, 0.4762, 0.9109], ["Ge", 0.9568, 0.9452, 0.6331], ["O", 0.4241, 0.6836, 0.8673], ["O", 0.2666, 0.2067, 0.8779], ["O", 0.3382, 0.9909, 0.8741], ["O", 0.0747, 0.3263, 0.7379], ["O", 0.7038, 0.4776, 0.8263], ["O", 0.8485, 0.6494, 0.6002], ["O", 0.5065, 0.4789, 0.9616], ["O", 0.7297, 0.7021, 0.8807], ["O", 0.7456, 0.3051, 0.7967], ["O", 0.6845, 0.3589, 0.5978], ["Ge", 0.2525, 0.4862, 0.9423], ["O", 0.8571, 0.6917, 0.6877], ["O", 0.22, 0.2959, 0.6907], ["O", 0.3174, 0.5609, 0.8165], ["O", 0.3342, 0.4443, 0.9155], ["O", 0.6845, 0.3553, 0.8685], ["Ge", 0.8882, 0.3214, 0.6791], ["O", 0.8361, 0.2598, 0.839], ["O", 0.1997, 0.396, 0.8644], ["O", 0.6687, 0.8344, 0.5982], ["O", 0.5523, 0.9947, 0.9623], ["O", 0.7673, 0.8141, 0.6465], ["O", 0.4983, 0.1112, 0.7034], ["O", 0.3623, 0.1501, 0.6042], ["Ge", 0.3993, 0.1936, 0.7099], ["O", 0.4763, 0.7369, 0.6448], ["Ge", 0.8524, 0.232, 0.8039], ["Ge", 0.715, 0.0242, 0.8952], ["O", 0.6912, 0.5174, 0.6466], ["Ge", 0.2108, 0.0315, 0.8845], ["O", 0.5603, 0.3339, 0.9155], ["O", 0.9172, 0.8354, 0.9224], ["O", 0.7744, 0.0543, 0.7936], ["O", 0.8044, 0.0321, 0.9289], ["O", 0.2076, 0.0175, 0.9189], ["Ge", 0.1654, 0.3949, 0.7083], ["O", 0.5746, 0.8672, 0.9128], ["O", 0.9044, 0.3047, 0.6434], ["O", 0.1623, 0.8027, 0.5996], ["Zn", 0.6718, 0.5231, 0.8668], ["Ge", 0.711, 0.9999, 0.705], ["O", 0.6671, 0.8066, 0.9649], ["O", 0.5301, 0.1508, 0.8311], ["Ge", 0.8332, 0.5535, 0.6675], ["O", 0.3676, 0.6352, 0.5971], ["O", 0.0215, 0.8352, 0.6402], ["Ge", 0.7277, 0.1631, 0.6225], ["Zn", 0.2216, 0.6375, 0.6756], ["Ge", 0.3621, 0.5737, 0.6287], ["Ge", 0.0129, 0.5543, 0.9312], ["O", 0.2876, 0.0391, 0.7886], ["O", 0.827, 0.9766, 0.8784], ["O", 0.2376, 0.0549, 0.7015], ["O", 0.9649, 0.9867, 0.6], ["O", 0.3763, 0.1844, 0.962], ["O", 0.0545, 0.2033, 0.9121], ["Zn", 0.569, 0.7216, 0.8901], ["Ge", 0.4151, 0.9557, 0.684], ["O", 0.1456, 0.3494, 0.6022], ["O", 0.0089, 0.0404, 0.962], ["O", 0.1913, 0.5333, 0.6413], ["O", 0.39, 0.4541, 0.6468], ["O", 0.3363, 0.6372, 0.9612], ["O", 0.1182, 0.4839, 0.9224], ["Ge", 0.8875, 0.8634, 0.8892], ["O", 0.5608, 0.9257, 0.6859], ["O", 0.5732, 0.6293, 0.688], ["O", 0.0121, 0.0834, 0.6541], ["O", 0.8396, 0.1703, 0.696], ["Ge", 0.0478, 0.4081, 0.6196], ["O", 0.1277, 0.877, 0.967], ["Ge", 0.6788, 0.4983, 0.6122], ["O", 0.5447, 0.5191, 0.5998], ["Ge", 0.7095, 0.314, 0.8327], ["O", 0.9879, 0.5553, 0.9653], ["O", 0.6774, 0.3514, 0.9641], ["O", 0.6073, 0.9872, 0.8646], ["Ge", 0.9796, 0.162, 0.9455], ["O", 0.4849, 0.4812, 0.8456], ["O", 0.1768, 0.21, 0.7763], ["Ge", 0.4269, 0.6242, 0.7883], ["Ge", 0.0162, 0.703, 0.6189], ["O", 0.3048, 0.5089, 0.7647], ["O", 0.6194, 0.2099, 0.6402], ["O", 0.8843, 0.2207, 0.9642], ["Ge", 0.148, 0.349, 0.77], ["O", 0.0429, 0.9154, 0.8706], ["O", 0.5708, 0.5973, 0.7922], ["O", 0.7987, 0.9052, 0.7001], ["O", 0.8506, 0.2216, 0.597], ["Ge", 0.6413, 0.9232, 0.9468], ["Ge", 0.7063, 0.3264, 0.9038], ["Ge", 0.4541, 0.0958, 0.6242], ["O", 0.4497, 0.3042, 0.7989], ["Ge", 0.7409, 0.7528, 0.6818], ["O", 0.5457, 0.0371, 0.6013], ["Ge", 0.6376, 0.8504, 0.6308], ["Ge", 0.5236, 0.3355, 0.9509], ["O", 0.3244, 0.5478, 0.6998], ["Zn", 0.1284, 0.0952, 0.6808], ["O", 0.0575, 0.4435, 0.6902], ["O", 0.1637, 0.3313, 0.962], ["O", 0.5068, 0.7934, 0.7763], ["O", 0.9794, 0.589, 0.6473], ["O", 0.0251, 0.3353, 0.7932]]}, "structure_after_r2scan": {"lattice_angstrom": [[9.567, 5.524, 0.0], [-9.567, 5.524, 0.0], [0.0, 0.0, 49.774]], "sites_fractional": [["Ga", 0.0001, 0.5025, 0.5627], ["Ga", 0.1652, 0.8284, 0.5636], ["Ga", 0.9944, 0.9978, 0.5645], ["Ga", 0.1623, 0.335, 0.5661], ["Ga", 0.3352, 0.6629, 0.5633], ["Ga", 0.3353, 0.1645, 0.5665], ["Ga", 0.5001, 0.4998, 0.5628], ["Ga", 0.6667, 0.8354, 0.5629], ["Ga", 0.5013, 0.0008, 0.5637], ["Ga", 0.6669, 0.3341, 0.5616], ["Ga", 0.8341, 0.6682, 0.5615], ["Ga", 0.8337, 0.1717, 0.5622], ["N", 0.1687, 0.665, 0.5503], ["N", 0.3321, 0.9977, 0.552], ["N", 0.1662, 0.1663, 0.554], ["N", 0.3317, 0.4939, 0.5507], ["N", 0.4974, 0.8339, 0.5506], ["N", 0.4965, 0.3299, 0.5507], ["N", 0.6681, 0.6689, 0.5503], ["N", 0.8318, 0.0039, 0.5505], ["N", 0.6651, 0.1667, 0.5501], ["N", 0.8344, 0.5017, 0.5496], ["N", 0.0011, 0.8348, 0.5508], ["N", 0.0007, 0.3365, 0.5504], ["Ga", 0.1672, 0.6665, 0.5114], ["Ga", 0.3333, 0.0, 0.5122], ["Ga", 0.1672, 0.1673, 0.513], ["Ga", 0.3326, 0.4986, 0.5117], ["Ga", 0.4991, 0.8335, 0.5115], ["Ga", 0.4986, 0.3324, 0.5116], ["Ga", 0.6667, 0.667, 0.5112], ["Ga", 0.8331, 0.0005, 0.5114], ["Ga", 0.6663, 0.1663, 0.5111], ["Ga", 0.8339, 0.5002, 0.5108], ["Ga", 0.0006, 0.8339, 0.5115], ["Ga", 0.0009, 0.3342, 0.5114], ["N", 0.0, 0.5, 0.4987], ["N", 0.1667, 0.8333, 0.4987], ["N", 0.0, 0.0, 0.4987], ["N", 0.1667, 0.3333, 0.4987], ["N", 0.3333, 0.6667, 0.4987], ["N", 0.3333, 0.1667, 0.4987], ["N", 0.5, 0.5, 0.4987], ["N", 0.6667, 0.8333, 0.4987], ["N", 0.5, 0.0, 0.4987], ["N", 0.6667, 0.3333, 0.4987], ["N", 0.8333, 0.6667, 0.4987], ["N", 0.8333, 0.1667, 0.4987], ["Ga", 0.0, 0.5, 0.4593], ["Ga", 0.1667, 0.8333, 0.4593], ["Ga", 0.0, 0.0, 0.4593], ["Ga", 0.1667, 0.3333, 0.4593], ["Ga", 0.3333, 0.6667, 0.4593], ["Ga", 0.3333, 0.1667, 0.4593], ["Ga", 0.5, 0.5, 0.4593], ["Ga", 0.6667, 0.8333, 0.4593], ["Ga", 0.5, 0.0, 0.4593], ["Ga", 0.6667, 0.3333, 0.4593], ["Ga", 0.8333, 0.6667, 0.4593], ["Ga", 0.8333, 0.1667, 0.4593], ["N", 0.1667, 0.6667, 0.4465], ["N", 0.3333, 1.0, 0.4465], ["N", 0.1667, 0.1667, 0.4465], ["N", 0.3333, 0.5, 0.4465], ["N", 0.5, 0.8333, 0.4465], ["N", 0.5, 0.3333, 0.4465], ["N", 0.6667, 0.6667, 0.4465], ["N", 0.8333, 1.0, 0.4465], ["N", 0.6667, 0.1667, 0.4465], ["N", 0.8333, 0.5, 0.4465], ["N", 0.0, 0.8333, 0.4465], ["N", 1.0, 0.3333, 0.4465], ["Ga", 0.1667, 0.6667, 0.4072], ["Ga", 0.3333, 1.0, 0.4072], ["Ga", 0.1667, 0.1667, 0.4072], ["Ga", 0.3333, 0.5, 0.4072], ["Ga", 0.5, 0.8333, 0.4072], ["Ga", 0.5, 0.3333, 0.4072], ["Ga", 0.6667, 0.6667, 0.4072], ["Ga", 0.8333, 1.0, 0.4072], ["Ga", 0.6667, 0.1667, 0.4072], ["Ga", 0.8333, 0.5, 0.4072], ["Ga", 0.0, 0.8333, 0.4072], ["Ga", 1.0, 0.3333, 0.4072], ["N", 0.0, 0.5, 0.3943], ["N", 0.1667, 0.8333, 0.3943], ["N", 0.0, 0.0, 0.3943], ["N", 0.1667, 0.3333, 0.3943], ["N", 0.3333, 0.6667, 0.3943], ["N", 0.3333, 0.1667, 0.3943], ["N", 0.5, 0.5, 0.3943], ["N", 0.6667, 0.8333, 0.3943], ["N", 0.5, 0.0, 0.3943], ["N", 0.6667, 0.3333, 0.3943], ["N", 0.8333, 0.6667, 0.3943], ["N", 0.8333, 0.1667, 0.3943], ["Ga", 0.0, 0.5, 0.355], ["Ga", 0.1667, 0.8333, 0.355], ["Ga", 0.0, 0.0, 0.355], ["Ga", 0.1667, 0.3333, 0.355], ["Ga", 0.3333, 0.6667, 0.355], ["Ga", 0.3333, 0.1667, 0.355], ["Ga", 0.5, 0.5, 0.355], ["Ga", 0.6667, 0.8333, 0.355], ["Ga", 0.5, 0.0, 0.355], ["Ga", 0.6667, 0.3333, 0.355], ["Ga", 0.8333, 0.6667, 0.355], ["Ga", 0.8333, 0.1667, 0.355], ["N", 0.1667, 0.6667, 0.3421], ["N", 0.3333, 1.0, 0.3421], ["N", 0.1667, 0.1667, 0.3421], ["N", 0.3333, 0.5, 0.3421], ["N", 0.5, 0.8333, 0.3421], ["N", 0.5, 0.3333, 0.3421], ["N", 0.6667, 0.6667, 0.3421], ["N", 0.8333, 1.0, 0.3421], ["N", 0.6667, 0.1667, 0.3421], ["N", 0.8333, 0.5, 0.3421], ["N", 0.0, 0.8333, 0.3421], ["N", 1.0, 0.3333, 0.3421], ["H", 0.3333, 1.0, 0.3216], ["H", 0.1667, 0.1667, 0.3216], ["H", 0.3333, 0.5, 0.3216], ["H", 0.5, 0.8333, 0.3216], ["H", 0.6667, 0.6667, 0.3216], ["H", 0.6667, 0.1667, 0.3216], ["H", 0.8333, 0.5, 0.3216], ["H", 0.0, 0.8333, 0.3216], ["H", 1.0, 0.3333, 0.3216], ["Ga", 0.9998, 0.5023, 0.9993], ["Ga", 0.1631, 0.8342, 0.9997], ["Ga", 0.0006, 0.0032, 0.9982], ["Ga", 0.1674, 0.3322, 0.0002], ["Ga", 0.334, 0.663, 0.9987], ["Ga", 0.3362, 0.1664, 0.9984], ["Ga", 0.4997, 0.4961, 0.999], ["Ga", 0.6669, 0.8312, 0.0014], ["Ga", 0.5045, 0.9987, 0.9991], ["Ga", 0.6673, 0.3325, 0.0004], ["Ga", 0.8342, 0.6645, 0.0061], ["Ga", 0.8379, 0.1731, 0.0003], ["N", 0.1691, 0.6695, 0.0118], ["N", 0.3358, 0.9986, 0.0116], ["N", 0.1689, 0.1659, 0.0123], ["N", 0.3348, 0.4984, 0.0125], ["N", 0.4976, 0.829, 0.0129], ["N", 0.5007, 0.3325, 0.0136], ["N", 0.6656, 0.663, 0.0131], ["N", 0.8336, 0.0021, 0.0127], ["N", 0.6686, 0.1669, 0.0129], ["N", 0.8338, 0.4982, 0.0141], ["N", 0.9965, 0.8358, 0.0138], ["N", 0.0052, 0.3402, 0.0134], ["Ga", 0.1675, 0.6672, 0.0513], ["Ga", 0.3345, 0.0006, 0.0512], ["Ga", 0.1676, 0.1667, 0.0515], ["Ga", 0.3335, 0.4998, 0.0517], ["Ga", 0.4988, 0.8328, 0.0519], ["Ga", 0.4997, 0.333, 0.0519], ["Ga", 0.6648, 0.6657, 0.0527], ["Ga", 0.8341, 0.0009, 0.0518], ["Ga", 0.6668, 0.1664, 0.0519], ["Ga", 0.8332, 0.4981, 0.053], ["Ga", 0.0008, 0.8355, 0.0528], ["Ga", 0.001, 0.3346, 0.0521], ["N", 0.0, 0.5, 0.065], ["N", 0.1667, 0.8333, 0.065], ["N", 0.0, 0.0, 0.065], ["N", 0.1667, 0.3333, 0.065], ["N", 0.3333, 0.6667, 0.065], ["N", 0.3333, 0.1667, 0.065], ["N", 0.5, 0.5, 0.065], ["N", 0.6667, 0.8333, 0.065], ["N", 0.5, 0.0, 0.065], ["N", 0.6667, 0.3333, 0.065], ["N", 0.8333, 0.6667, 0.065], ["N", 0.8333, 0.1667, 0.065], ["Ga", 0.0, 0.5, 0.1044], ["Ga", 0.1667, 0.8333, 0.1044], ["Ga", 0.0, 0.0, 0.1044], ["Ga", 0.1667, 0.3333, 0.1044], ["Ga", 0.3333, 0.6667, 0.1044], ["Ga", 0.3333, 0.1667, 0.1044], ["Ga", 0.5, 0.5, 0.1044], ["Ga", 0.6667, 0.8333, 0.1044], ["Ga", 0.5, 0.0, 0.1044], ["Ga", 0.6667, 0.3333, 0.1044], ["Ga", 0.8333, 0.6667, 0.1044], ["Ga", 0.8333, 0.1667, 0.1044], ["N", 0.1667, 0.6667, 0.1172], ["N", 0.3333, 1.0, 0.1172], ["N", 0.1667, 0.1667, 0.1172], ["N", 0.3333, 0.5, 0.1172], ["N", 0.5, 0.8333, 0.1172], ["N", 0.5, 0.3333, 0.1172], ["N", 0.6667, 0.6667, 0.1172], ["N", 0.8333, 1.0, 0.1172], ["N", 0.6667, 0.1667, 0.1172], ["N", 0.8333, 0.5, 0.1172], ["N", 0.0, 0.8333, 0.1172], ["N", 1.0, 0.3333, 0.1172], ["Ga", 0.1667, 0.6667, 0.1565], ["Ga", 0.3333, 1.0, 0.1565], ["Ga", 0.1667, 0.1667, 0.1565], ["Ga", 0.3333, 0.5, 0.1565], ["Ga", 0.5, 0.8333, 0.1565], ["Ga", 0.5, 0.3333, 0.1565], ["Ga", 0.6667, 0.6667, 0.1565], ["Ga", 0.8333, 1.0, 0.1565], ["Ga", 0.6667, 0.1667, 0.1565], ["Ga", 0.8333, 0.5, 0.1565], ["Ga", 0.0, 0.8333, 0.1565], ["Ga", 1.0, 0.3333, 0.1565], ["N", 0.0, 0.5, 0.1694], ["N", 0.1667, 0.8333, 0.1694], ["N", 0.0, 0.0, 0.1694], ["N", 0.1667, 0.3333, 0.1694], ["N", 0.3333, 0.6667, 0.1694], ["N", 0.3333, 0.1667, 0.1694], ["N", 0.5, 0.5, 0.1694], ["N", 0.6667, 0.8333, 0.1694], ["N", 0.5, 0.0, 0.1694], ["N", 0.6667, 0.3333, 0.1694], ["N", 0.8333, 0.6667, 0.1694], ["N", 0.8333, 0.1667, 0.1694], ["Ga", 0.0, 0.5, 0.2087], ["Ga", 0.1667, 0.8333, 0.2087], ["Ga", 0.0, 0.0, 0.2087], ["Ga", 0.1667, 0.3333, 0.2087], ["Ga", 0.3333, 0.6667, 0.2087], ["Ga", 0.3333, 0.1667, 0.2087], ["Ga", 0.5, 0.5, 0.2087], ["Ga", 0.6667, 0.8333, 0.2087], ["Ga", 0.5, 0.0, 0.2087], ["Ga", 0.6667, 0.3333, 0.2087], ["Ga", 0.8333, 0.6667, 0.2087], ["Ga", 0.8333, 0.1667, 0.2087], ["N", 0.1667, 0.6667, 0.2216], ["N", 0.3333, 1.0, 0.2216], ["N", 0.1667, 0.1667, 0.2216], ["N", 0.3333, 0.5, 0.2216], ["N", 0.5, 0.8333, 0.2216], ["N", 0.5, 0.3333, 0.2216], ["N", 0.6667, 0.6667, 0.2216], ["N", 0.8333, 1.0, 0.2216], ["N", 0.6667, 0.1667, 0.2216], ["N", 0.8333, 0.5, 0.2216], ["N", 0.0, 0.8333, 0.2216], ["N", 1.0, 0.3333, 0.2216], ["H", 0.3333, 1.0, 0.2421], ["H", 0.1667, 0.1667, 0.2421], ["H", 0.3333, 0.5, 0.2421], ["H", 0.5, 0.8333, 0.2421], ["H", 0.6667, 0.6667, 0.2421], ["H", 0.6667, 0.1667, 0.2421], ["H", 0.8333, 0.5, 0.2421], ["H", 0.0, 0.8333, 0.2421], ["H", 1.0, 0.3333, 0.2421], ["Ge", 0.5263, 0.4719, 0.8154], ["O", 0.3713, 0.2446, 0.7448], ["O", 0.765, 0.4006, 0.6865], ["Ge", 0.4428, 0.9917, 0.8549], ["O", 0.3358, 0.9754, 0.6499], ["O", 0.652, 0.9808, 0.7391], ["O", 0.4271, 0.3298, 0.6922], ["O", 0.991, 0.5112, 0.6009], ["O", 0.3643, 0.8996, 0.8247], ["Ge", 0.4068, 0.0427, 0.8035], ["O", 0.5037, 0.0601, 0.775], ["O", 0.2363, 0.7868, 0.6914], ["Ge", 0.3038, 0.2106, 0.7768], ["Ge", 0.3865, 0.4583, 0.6827], ["Ge", 0.6049, 0.9792, 0.7719], ["Ge", 0.1906, 0.3091, 0.8946], ["O", 0.0803, 0.7248, 0.9189], ["O", 0.7013, 0.0173, 0.6396], ["O", 0.6844, 0.1671, 0.9058], ["Ge", 0.0685, 0.8614, 0.9346], ["Ge", 0.3236, 0.5335, 0.852], ["O", 0.8536, 0.4708, 0.9112], ["Ge", 0.9283, 0.9263, 0.6316], ["O", 0.3968, 0.6812, 0.8707], ["O", 0.2466, 0.204, 0.8779], ["O", 0.3158, 0.9866, 0.8751], ["O", 0.0609, 0.3228, 0.7387], ["O", 0.6793, 0.4843, 0.8287], ["O", 0.8312, 0.6384, 0.6002], ["O", 0.498, 0.4803, 0.9621], ["O", 0.7055, 0.6964, 0.8838], ["O", 0.7198, 0.3162, 0.7976], ["O", 0.6704, 0.3486, 0.5985], ["Ge", 0.2444, 0.4857, 0.9428], ["O", 0.834, 0.6924, 0.6876], ["O", 0.1661, 0.2925, 0.6855], ["O", 0.2921, 0.5678, 0.8189], ["O", 0.3223, 0.4411, 0.9155], ["O", 0.6691, 0.3577, 0.8696], ["Ge", 0.8614, 0.3188, 0.6803], ["O", 0.813, 0.2634, 0.8386], ["O", 0.1738, 0.3932, 0.8657], ["O", 0.615, 0.8074, 0.5976], ["O", 0.5384, 0.9938, 0.9628], ["O", 0.7373, 0.8013, 0.6457], ["O", 0.4346, 0.0884, 0.7049], ["O", 0.3444, 0.1471, 0.6038], ["Ge", 0.3414, 0.1759, 0.7118], ["O", 0.4476, 0.7375, 0.6448], ["Ge", 0.8301, 0.2463, 0.8033], ["Ge", 0.6943, 0.0203, 0.8955], ["O", 0.671, 0.5095, 0.6462], ["Ge", 0.1888, 0.0288, 0.885], ["O", 0.5506, 0.3399, 0.916], ["O", 0.9003, 0.8316, 0.9239], ["O", 0.758, 0.0725, 0.7911], ["O", 0.7891, 0.0314, 0.929], ["O", 0.1892, 0.0178, 0.9194], ["Ge", 0.1395, 0.3941, 0.7082], ["O", 0.5558, 0.8662, 0.9138], ["O", 0.8775, 0.2972, 0.6447], ["O", 0.1457, 0.7973, 0.6], ["Zn", 0.648, 0.5209, 0.8689], ["Ge", 0.6783, 0.9958, 0.7048], ["O", 0.6566, 0.8078, 0.965], ["O", 0.5079, 0.1558, 0.8327], ["Ge", 0.8089, 0.5512, 0.6682], ["O", 0.3116, 0.6134, 0.5982], ["O", 0.9942, 0.8188, 0.6397], ["Ge", 0.7056, 0.159, 0.623], ["Zn", 0.1437, 0.6293, 0.6714], ["Ge", 0.3314, 0.5713, 0.6301], ["Ge", 0.0042, 0.5545, 0.9315], ["O", 0.2622, 0.0497, 0.7918], ["O", 0.8056, 0.9709, 0.8791], ["O", 0.169, 0.0511, 0.7075], ["O", 0.9161, 0.9458, 0.5979], ["O", 0.3667, 0.1856, 0.9622], ["O", 0.0376, 0.2014, 0.9124], ["Zn", 0.5428, 0.7123, 0.8928], ["Ge", 0.3779, 0.9442, 0.6832], ["O", 0.1202, 0.3287, 0.6028], ["O", 0.9984, 0.0391, 0.9623], ["O", 0.1562, 0.5124, 0.6426], ["O", 0.3728, 0.4583, 0.647], ["O", 0.3299, 0.637, 0.9615], ["O", 0.1118, 0.4867, 0.9229], ["Ge", 0.8656, 0.8589, 0.891], ["O", 0.5322, 0.9308, 0.6848], ["O", 0.5524, 0.6134, 0.6888], ["O", 0.9842, 0.0709, 0.6507], ["O", 0.8106, 0.1692, 0.6983], ["Ge", 0.0191, 0.3868, 0.619], ["O", 0.1184, 0.8742, 0.9672], ["Ge", 0.6611, 0.4887, 0.6118], ["O", 0.5267, 0.5072, 0.5994], ["Ge", 0.6862, 0.3197, 0.8338], ["O", 0.9786, 0.5541, 0.9656], ["O", 0.6675, 0.3498, 0.964], ["O", 0.5871, 0.9871, 0.865], ["Ge", 0.9656, 0.1579, 0.9457], ["O", 0.4574, 0.4817, 0.8474], ["O", 0.1648, 0.2378, 0.7828], ["Ge", 0.4024, 0.6358, 0.791], ["Ge", 0.9973, 0.6896, 0.6183], ["O", 0.2804, 0.5298, 0.7665], ["O", 0.5941, 0.1997, 0.6415], ["O", 0.8734, 0.2186, 0.9646], ["Ge", 0.1293, 0.366, 0.7713], ["O", 0.0198, 0.9107, 0.8718], ["O", 0.5446, 0.6066, 0.7949], ["O", 0.7659, 0.9021, 0.6987], ["O", 0.8388, 0.2209, 0.5986], ["Ge", 0.6274, 0.9231, 0.9473], ["Ge", 0.6939, 0.3262, 0.9047], ["Ge", 0.4321, 0.0907, 0.6242], ["O", 0.4425, 0.3156, 0.7985], ["Ge", 0.7123, 0.7472, 0.6814], ["O", 0.5303, 0.0368, 0.6016], ["Ge", 0.6104, 0.8432, 0.6303], ["Ge", 0.514, 0.337, 0.9513], ["O", 0.3084, 0.5354, 0.7039], ["Zn", 0.0783, 0.0902, 0.6816], ["O", 0.0256, 0.4472, 0.6931], ["O", 0.1548, 0.3311, 0.9623], ["O", 0.4849, 0.8089, 0.7818], ["O", 0.9612, 0.5847, 0.6493], ["O", 0.0004, 0.3571, 0.7923]]}, "definitions": "The barrier for holes is the channel's valence edge less the insulator's, and that for electrons is the insulator's conduction edge less the channel's. By our own rule, the glass's valence edge passes over one filled level for every 20 anions, which in oxides usually puts it 0.2 to 0.7 eV under the highest, and with nitrogen can put it further. Its conduction edge passes over up to as many empty levels that are spread over fewer than ten atoms.", "run_times": ["r²SCAN and HSE06 on the channel's crystal (4 atoms): 11 s on 16 vCPUs (Intel Xeon).", "melt, quench and vibrations of the glass with PET-MAD, 6 runs (116 atoms): 1,964 to 2,611 s each on 4 vCPUs (AMD EPYC).", "r²SCAN relaxation of the glass in the DFT code, 6 runs (116 atoms): 251 to 923 s each on 16 vCPUs (Intel Xeon).", "levels of the glass in the DFT code, once with HSE06 and twice with dielectric-dependent PBE0, 6 runs (116 atoms): 713 to 1,367 s each on 16 vCPUs (Intel Xeon).", "melt and quench of the insulator on the channel with PET-MAD, 10 runs (296 atoms): 605 to 1,710 s each on 16 vCPUs (AMD EPYC, Intel Xeon).", "r²SCAN relaxation of the stack in the DFT code, 10 runs (386 atoms): 270 to 1,514 s each on 16 vCPUs (Intel Xeon)."]}